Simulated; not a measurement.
{"material": "AgMg(110) on Ni₂Si(210) (Co₂Si structure)", "family": "metal films on silicides and a germanide", "design": {"metal": "AgMg(110)", "substrate": "Ni2Si(210)"}, "interface": "AgMg(110) on Ni₂Si(210) (Co₂Si structure)", "metal_structure": "caesium chloride", "model": "A clean film on a clean face, at 0 K. It is strained to a common cell with at least six of its atoms to a layer, and never to a smaller one or a multiple of that, even where the two lattices match, so it usually meets the face at many different sites. The work of adhesion is the work to part them, or twice the metal's surface energy if that is less. The contact angle follows from it by the Young–Dupré equation.", "method": "r²SCAN+rVV10 with PAW at 450 eV, in the DFT code. The learned potential PET-MAD searched for the face's reconstruction and the film's placing, and DFT relaxed the lowest that it found, with the ceramic's lower half held and the film's outer layers rigid. There is no dipole correction. Each material's crystal and surface energy, and an insulator's band edges, were calculated once beforehand, and aren't among this design's timed runs.", "check_against_measurements": {"summary": "No measurement of wetting was found for these crystals, so the values are unchecked. On insulating oxides and halides, the same method's changes were 0.73 J/m² off, against 0.84 for predicting none.", "properties": {}}, "warnings": ["The film is perfectly ordered, and none of its elements is let gather at a face. Its contact angle is only formal."], "work_of_adhesion_J_per_m2": 2.18, "work_to_part_J_per_m2": 2.68, "work_to_part_before_sides_relax_J_per_m2": 2.81, "work_to_part_by_PET_MAD_J_per_m2": 2.3, "given_back_as_sides_relax_J_per_m2": {"film": 0.07, "ceramic": 0.07}, "contact_angle_degrees": 0, "metal_surface_energy_J_per_m2": 1.09, "ceramic_surface_energy_mean_of_both_faces_J_per_m2": 2.19, "first_layer_above_highest_ceramic_atom_angstrom": 2.01, "first_layer_to_nearest_ceramic_atom": {"Ag–Si": {"least_angstrom": 2.58, "mean_angstrom": 2.71, "film_atoms": 4, "film_atoms_near_the_least": 4, "near_means_within_angstrom": 0.35}, "Ag–Ni": {"least_angstrom": 2.69, "mean_angstrom": 2.69, "film_atoms": 4, "film_atoms_near_the_least": 4, "near_means_within_angstrom": 0.35}, "Mg–Si": {"least_angstrom": 2.77, "mean_angstrom": 3.05, "film_atoms": 4, "film_atoms_near_the_least": 2, "near_means_within_angstrom": 0.35}, "Mg–Ni": {"least_angstrom": 2.59, "mean_angstrom": 2.6, "film_atoms": 4, "film_atoms_near_the_least": 4, "near_means_within_angstrom": 0.35}}, "in_the_top_angstrom_of_a_cell_of_the_bare_face": "4 Si and 8 Ni", "area_angstrom2": 62.0, "film_principal_strains": [0.0641, -0.0463], "angle_as_laid_between_film_shortest_in_plane_bond_and_face_shortest_repeat_degrees": 51.7, "k_mesh": [4, 3, 1], "crystals": ["Ni₂Si is indexed in Pnma, with a = 4.908 Å, b = 3.693 Å, c = 6.997 Å, as DFT relaxed it. It started from the Crystallography Open Database's entry 2310985, which PET-MAD relaxed first.", "AgMg is indexed in Pm-3m, with a = 3.288 Å, as DFT relaxed it. It started from the Crystallography Open Database's entry 1509456, which PET-MAD relaxed first."], "structure_relaxed_by_PET_MAD": {"cell_angstrom": [[0.0, 6.997, 0.0], [-8.869, 0.0, 0.0], [0.0, 0.0, 28.769]], "elements": ["Si", "Si", "Ni", "Ni", "Ni", "Ni", "Ni", "Ni", "Ni", "Ni", "Si", "Si", "Si", "Si", "Ni", "Ni", "Ni", "Ni", "Ni", "Ni", "Ni", "Ni", "Si", "Si", "Si", "Si", "Ni", "Ni", "Ni", "Ni", "Ni", "Ni", "Ni", "Ni", "Si", "Si", "Si", "Si", "Ni", "Ni", "Ni", "Ni", "Ni", "Ni", "Ni", "Ni", "Si", "Si", "Si", "Si", "Ni", "Ni", "Ni", "Ni", "Ni", "Ni", "Ni", "Ni", "Si", "Si", "Mg", "Mg", "Mg", "Mg", "Ag", "Ag", "Ag", "Ag", "Mg", "Mg", "Mg", "Mg", "Ag", "Ag", "Ag", "Ag", "Mg", "Mg", "Mg", "Mg", "Ag", "Ag", "Ag", "Ag", "Mg", "Mg", "Mg", "Mg", "Ag", "Ag", "Ag", "Ag"], "positions_angstrom": [[-1.596, 4.337, 5.5], [-6.028, 6.163, 5.505], [-3.772, 5.594, 5.677], [-8.207, 4.902, 5.678], [-5.788, 3.937, 5.796], [-1.353, 6.564, 5.795], [-3.391, 3.1, 6.119], [-7.825, 0.4, 6.119], [-5.504, 1.392, 6.186], [-1.068, 2.112, 6.185], [-3.207, 0.841, 6.126], [-7.64, 2.659, 6.125], [-4.586, 4.32, 7.607], [-0.152, 6.175, 7.606], [-2.364, 4.958, 7.647], [-6.799, 5.538, 7.648], [-0.03, 3.887, 7.784], [-4.464, 6.609, 7.783], [-6.468, 3.054, 8.124], [-2.033, 0.445, 8.124], [-8.604, 1.446, 8.273], [-4.169, 2.053, 8.274], [-6.369, 0.784, 8.234], [-1.935, 2.716, 8.233], [-7.666, 4.295, 9.642], [-3.232, 6.2, 9.642], [-5.446, 4.945, 9.647], [-1.012, 5.55, 9.647], [-3.131, 3.918, 9.795], [-7.565, 6.577, 9.795], [-0.694, 3.086, 10.158], [-5.129, 0.412, 10.158], [-2.832, 1.458, 10.31], [-7.265, 2.039, 10.308], [-0.605, 0.785, 10.286], [-5.04, 2.714, 10.285], [-6.308, 6.218, 11.76], [-1.874, 4.274, 11.76], [-4.09, 5.496, 11.675], [-8.525, 4.997, 11.676], [-6.232, 3.936, 11.834], [-1.798, 6.556, 11.835], [-3.778, 3.066, 12.209], [-8.211, 0.431, 12.209], [-1.444, 2.009, 12.29], [-5.877, 1.488, 12.289], [-3.68, 0.765, 12.371], [-8.116, 2.733, 12.367], [-0.61, 6.226, 13.8], [-5.045, 4.266, 13.802], [-7.253, 5.524, 13.815], [-2.818, 4.968, 13.813], [-0.482, 3.978, 13.842], [-4.915, 6.513, 13.842], [-6.887, 3.048, 14.253], [-2.451, 0.446, 14.257], [-4.55, 2.003, 14.366], [-0.118, 1.492, 14.366], [-2.318, 2.734, 14.29], [-6.753, 0.761, 14.287], [-8.362, 6.953, 16.39], [-12.943, 7.02, 16.261], [-8.508, 3.471, 16.258], [-12.797, 3.538, 16.394], [-10.643, 5.363, 16.268], [-6.207, 5.122, 16.265], [-10.625, 8.627, 16.591], [-6.192, 8.864, 16.59], [-10.6, 6.938, 18.726], [-6.221, 6.96, 18.668], [-10.655, 3.53, 18.671], [-6.167, 3.558, 18.726], [-8.424, 5.188, 18.562], [-12.856, 5.309, 18.564], [-8.404, 8.792, 18.653], [-12.839, 8.696, 18.654], [-8.403, 6.995, 20.944], [-12.837, 6.995, 20.944], [-8.403, 3.497, 20.944], [-12.837, 3.497, 20.944], [-10.62, 5.246, 20.944], [-6.186, 5.246, 20.944], [-10.62, 8.744, 20.944], [-6.186, 8.744, 20.944], [-10.62, 6.995, 23.269], [-6.186, 6.995, 23.269], [-10.62, 3.497, 23.269], [-6.186, 3.497, 23.269], [-8.403, 5.246, 23.269], [-12.837, 5.246, 23.269], [-8.403, 8.744, 23.269], [-12.837, 8.744, 23.269]]}, "structure_relaxed_by_DFT": {"cell_angstrom": [[0.0, 6.997, 0.0], [-8.869, 0.0, 0.0], [0.0, 0.0, 28.769]], "elements": ["Si", "Si", "Ni", "Ni", "Ni", "Ni", "Ni", "Ni", "Ni", "Ni", "Si", "Si", "Si", "Si", "Ni", "Ni", "Ni", "Ni", "Ni", "Ni", "Ni", "Ni", "Si", "Si", "Si", "Si", "Ni", "Ni", "Ni", "Ni", "Ni", "Ni", "Ni", "Ni", "Si", "Si", "Si", "Si", "Ni", "Ni", "Ni", "Ni", "Ni", "Ni", "Ni", "Ni", "Si", "Si", "Si", "Si", "Ni", "Ni", "Ni", "Ni", "Ni", "Ni", "Ni", "Ni", "Si", "Si", "Mg", "Mg", "Mg", "Mg", "Ag", "Ag", "Ag", "Ag", "Mg", "Mg", "Mg", "Mg", "Ag", "Ag", "Ag", "Ag", "Mg", "Mg", "Mg", "Mg", "Ag", "Ag", "Ag", "Ag", "Mg", "Mg", "Mg", "Mg", "Ag", "Ag", "Ag", "Ag"], "positions_angstrom": [[-1.596, 4.337, 5.5], [-6.028, 6.163, 5.505], [-3.772, 5.594, 5.677], [-8.207, 4.902, 5.678], [-5.788, 3.937, 5.796], [-1.353, 6.564, 5.795], [-3.391, 3.1, 6.119], [-7.825, 0.4, 6.119], [-5.504, 1.392, 6.186], [-1.068, 2.112, 6.185], [-3.207, 0.841, 6.126], [-7.64, 2.659, 6.125], [-4.586, 4.32, 7.607], [-0.152, 6.175, 7.606], [-2.364, 4.958, 7.647], [-6.799, 5.538, 7.648], [-0.03, 3.887, 7.784], [-4.464, 6.609, 7.783], [-6.468, 3.054, 8.124], [-2.033, 0.445, 8.124], [-8.604, 1.446, 8.273], [-4.169, 2.053, 8.274], [-6.369, 0.784, 8.234], [-1.935, 2.716, 8.233], [-7.666, 4.295, 9.642], [-3.232, 6.2, 9.642], [-5.446, 4.945, 9.647], [-1.012, 5.55, 9.647], [-3.131, 3.918, 9.795], [-7.565, 6.577, 9.795], [-0.692, 3.08, 10.138], [-5.126, 0.418, 10.139], [-2.812, 1.434, 10.31], [-7.247, 2.065, 10.31], [-0.569, 0.798, 10.313], [-5.004, 2.7, 10.313], [-6.31, 6.198, 11.718], [-1.875, 4.296, 11.717], [-4.077, 5.546, 11.666], [-8.511, 4.948, 11.666], [-6.214, 3.925, 11.827], [-1.779, 6.57, 11.826], [-3.757, 3.097, 12.194], [-8.191, 0.401, 12.195], [-1.412, 2.045, 12.29], [-5.847, 1.453, 12.29], [-3.624, 0.809, 12.408], [-8.058, 2.688, 12.409], [-0.596, 6.2, 13.768], [-5.029, 4.294, 13.768], [-7.231, 5.571, 13.787], [-2.796, 4.925, 13.787], [-0.447, 3.963, 13.822], [-4.882, 6.531, 13.821], [-6.836, 3.072, 14.26], [-2.402, 0.427, 14.258], [-4.494, 2.042, 14.349], [-0.06, 1.456, 14.349], [-2.254, 2.713, 14.318], [-6.688, 0.785, 14.318], [-8.328, 6.935, 16.384], [-12.953, 7.02, 16.237], [-8.518, 3.472, 16.238], [-12.762, 3.556, 16.386], [-10.632, 5.403, 16.227], [-6.197, 5.09, 16.226], [-10.597, 8.587, 16.588], [-6.163, 8.9, 16.589], [-10.603, 6.922, 18.704], [-6.208, 6.961, 18.644], [-10.643, 3.53, 18.644], [-6.169, 3.571, 18.704], [-8.419, 5.189, 18.569], [-12.852, 5.303, 18.568], [-8.394, 8.784, 18.646], [-12.829, 8.704, 18.646], [-8.412, 6.995, 20.916], [-12.846, 6.995, 20.916], [-8.412, 3.497, 20.916], [-12.846, 3.497, 20.916], [-10.629, 5.246, 20.916], [-6.195, 5.246, 20.916], [-10.629, 8.744, 20.916], [-6.195, 8.744, 20.916], [-10.629, 6.995, 23.241], [-6.195, 6.995, 23.241], [-10.629, 3.497, 23.241], [-6.195, 3.497, 23.241], [-8.412, 5.246, 23.241], [-12.846, 5.246, 23.241], [-8.412, 8.744, 23.241], [-12.846, 8.744, 23.241]]}, "work_of_adhesion_is_capped": "The calculated work to part is larger than the metal's own work of cohesion, so the work of adhesion is the latter. The work to part is the interface's, and a margin of under about 0.1 J/m² doesn't settle which would break first.", "run_times": ["search of a film's placings with PET-MAD (92 atoms): 66 s on 16 vCPUs (AMD EPYC).", "r²SCAN+rVV10 relaxation of a slab, 5 runs (32 to 92 atoms): 38 to 290 s each on 16 vCPUs (Intel Xeon)."]}